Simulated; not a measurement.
{"formula": "FrCaI3", "space_group": "P6_3/mmc", "property": "spin–orbit splittings at the band edges", "method": {"name": "r²SCAN with spin–orbit coupling", "program": "dft", "known_error": "In our tests on 11 semiconductors with no atom heavier than tellurium, r²SCAN's split-off energies were typically 5% under the measured ones (in Carrier and Wei, arXiv:cond-mat/0403409), while its gaps are usually too narrow, and its spin splittings have had only one test against measurement (Sakano et al., arXiv:1205.3005)."}, "notes": ["The bands, and so the gap, were made self-consistent with spin–orbit coupling, with no atom moved.", "The crystal has an inversion, which with time reversal keeps every level twofold, so no band's spins are split.", "The remaining notes are on the crystal's structure and ground state.", "Nearly all the compounds of Fr from which the hull is built are copies of like elements' compounds, so a missing competing phase is likelier than usual.", "The gap of a halide in r²SCAN+rVV10 is typically 25 to 35% too narrow, by our tests.", "With spin–orbit coupling a gap in r²SCAN+rVV10 is usually too narrow, so it needn't be nearer the real one than the gap without."], "caution": "The crystal's structure or ground state is in some doubt; see the notes after the results.", "structure": {"cell": {"a": 8.396, "c": 7.419}, "sites": [["Fr", "2c", "1/3", "2/3", 0.25], ["Ca", "2a", 0, 0, 0], ["I", "6h", 0.8292, 0.6584, 0.25]], "relaxed_in": "r²SCAN+rVV10", "starting_structure": "a guess, made by putting other elements into another crystal's structure, with its cell estimated from like compounds, by learned potentials and a fit to DFT's volumes"}, "values": {"r²SCAN_gap_without_the_coupling_eV": 3.73, "r²SCAN_gap_with_the_coupling_eV": 3.47, "valence_top_at": "Γ", "conduction_bottom_at": "Γ", "valence_spin_splitting_meV": 0, "valence_spin_splitting_coefficient_α_eV_Å": 0, "conduction_spin_splitting_meV": 0, "conduction_spin_splitting_coefficient_α_eV_Å": 0}, "ground_state": {"method": "r²SCAN+rVV10", "program": "dft", "energy_above_hull_meV_per_atom": 9, "magnetic_order": "none"}, "notes_on_the_results": {"notes": ["Without the coupling, the valence edge at Γ has three levels within 91 meV. With it, the second pair of levels there lies 173 meV lower than the first, and the third 227 meV lower. The closest fit to one threefold level has a split-off energy of 118 meV. That doesn't count as a value, since the fit misses one of the levels by 52 meV.", "Without the coupling, the conduction edge isn't a threefold level that lies clear of the other bands, so it gets no split-off energy.", "The remaining notes are on the crystal's structure and ground state.", "The crystal lies 9 meV per atom above another structure of this formula, one built by analogy with a form of CsCaI₃, in space group Pnma."]}, "run_times": {"this_property": ["r²SCAN single point, 2 runs (10 atoms): 16 s (3×3×3 k-mesh) and 33 s (5×5×5 k-mesh) on 4 vCPUs (Intel Xeon).", "r²SCAN single point with band energies, 2 runs (10 atoms, 3×3×3 k-mesh): 22 s (bands at 3 k-points) and 61 s (bands at 40 k-points) on 4 vCPUs (Intel Xeon).", "r²SCAN+SOC single point with band energies (10 atoms, 3×3×3 k-mesh, with a search for the band edges over many further k-points): 5.7 min on 16 vCPUs (Intel Xeon).", "Together these used 99 vCPU-minutes."]}}